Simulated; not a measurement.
{"formula": "C24H10F10Hg", "space_group": "P-1", "property": "orbital make-up of the electronic states", "method": {"name": "r²SCAN+rVV10, with Löwdin's projections of the states", "program": "our DFT code", "known_error": "In our tests on 61 crystals, our DFT code and VASP agreed within 0.05 eV on a centre and 1 point on a share nine times in ten, but another choice of orbitals often changes a share by 10 to 60% of itself, and typically moves a centre by 0.1 eV, or by 0.3 for an early metal's d and 0.7 for a metal's p."}, "notes": ["Our DFT code projects the states on free atoms' orbitals, made orthogonal by Löwdin's method, and our own script averages over energy, so counts and shares are approximate.", "A shell's centre is the mean energy of the middle 80% of its filled states, over all its element's atoms, and its marks are the means around their 10% and 90% points. Its count includes its share of the bonds, so a formally empty shell has one too.", "What a shell has below the lowest energy that is counted, as in the 2s bands of N, O and F, is left out, so its count can be short.", "Energies are from the valence-band top, and states are counted down to −12 eV, or −17 for Hg 5d. A shell may have gaps between its marks, so its centre is a mean and needn't be a level. Weight in a distant band can pull a mark far out, and the centre too.", "The shares of the highest filled and the lowest empty state are means over any states that are degenerate with them. Those within 0.3 eV can differ, since a flatter band nearby can outweigh that state.", "The rest of the states lies in shells that aren't named, such as most elements' outer s, or in no orbital, as between the atoms. Most metals' empty p shells aren't projected on, so their neighbours' counts and shares take in part of that weight.", "These states are calculated without spin–orbit coupling, which would split Hg 5d.", "The remaining notes are on the crystal's structure and ground state.", "In a crystal of molecules, the gap in r²SCAN+rVV10 was typically 35 to 45% narrower than by G₀W₀ in our tests."], "values": {"filled_shells": {"Hg 5d": {"electrons_per_atom": 9.8, "centre_eV": -6.12, "lower_mark_eV": -7.6, "upper_mark_eV": -5.1}, "C 2p": {"electrons_per_atom": 2.7, "centre_eV": -4.91, "lower_mark_eV": -9.9, "upper_mark_eV": -0.7}, "H 1s": {"electrons_per_atom": 0.7, "centre_eV": -5.47, "lower_mark_eV": -9.6, "upper_mark_eV": -2.6}, "F 2p": {"electrons_per_atom": 5.3, "centre_eV": -6.35, "lower_mark_eV": -9.6, "upper_mark_eV": -3.6}}, "shares_within_0.3_eV_of_the_valence_band_top_percent": {"C 2p": 98, "F 2p": 1, "the rest": 1}, "shares_within_0.3_eV_of_the_conduction_band_bottom_percent": {"C 2p": 90, "F 2p": 1, "the rest": 9}, "shares_of_the_highest_filled_state_percent": {"C 2p": 98, "F 2p": 1, "the rest": 1}, "shares_of_the_lowest_empty_state_percent": {"C 2p": 88, "the rest": 11}}, "structure": {"cell": {"a": 6.04, "b": 7.669, "c": 10.748, "alpha": 90.86, "beta": 99.52, "gamma": 99.73}, "sites": [["Hg", "1a", 0, 0, 0], ["C", "2i", 0.0252, 0.2062, 0.7644], ["C", "2i", 0.042, 0.7023, 0.7548], ["C", "2i", 0.0393, 0.4622, 0.0611], ["C", "2i", 0.0476, 0.7302, 0.3525], ["C", "2i", 0.1152, 0.6368, 0.8714], ["C", "2i", 0.1202, 0.9001, 0.1704], ["C", "2i", 0.188, 0.3271, 0.2979], ["C", "2i", 0.2709, 0.4884, 0.1153], ["C", "2i", 0.2762, 0.774, 0.4059], ["C", "2i", 0.3442, 0.4222, 0.2318], ["C", "2i", 0.3467, 0.9406, 0.2261], ["C", "2i", 0.4272, 0.8805, 0.343], ["H", "2i", 0.1659, 0.7769, 0.7049], ["H", "2i", 0.2443, 0.2766, 0.389], ["H", "2i", 0.296, 0.6623, 0.9086], ["H", "2i", 0.3976, 0.5647, 0.0682], ["H", "2i", 0.5244, 0.4473, 0.2714], ["F", "2i", 0.0967, 0.3725, 0.5869], ["F", "2i", 0.2472, 0.2529, 0.8152], ["F", "2i", 0.3518, 0.7123, 0.5172], ["F", "2i", 0.353, 0.0774, 0.6037], ["F", "2i", 0.4971, 0.042, 0.1663]], "relaxed_in": "r²SCAN+rVV10", "starting_structure": "a measured one from the Crystallography Open Database"}, "ground_state": {"method": "r²SCAN+rVV10", "program": "our DFT code", "energy_above_hull_meV_per_atom": 359, "magnetic_order": "none"}, "notes_on_the_results": {"notes": ["The remaining notes are on the crystal's structure and ground state.", "Its volume ends 9% smaller than in the measured structure from which it began. The calculation leaves out thermal and zero-point expansion."]}, "run_times": {"this_property": ["Our DFT code, r²SCAN+rVV10 single point with density of states (45 atoms, 60 k-points, 480-point k-mesh for the density of states): 3.1 min on 16 vCPUs (Intel Xeon)."]}}